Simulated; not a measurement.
{"formula": "CsB3O5", "space_group": "P2_12_12_1", "property": "relaxed structure and ground state", "method": {"name": "optB86b-vdW", "program": "VASP 6.6.1", "in_general": "The crystal is relaxed with density functional theory in VASP, a plane-wave PAW code, using optB86b-vdW, a nonlocal van der Waals functional, with spin. DFT starts from a learned potential's guess (PET-MAD or PET-OMat) where that lies near the starting structure, and from the starting structure too where the guess goes far. A few collinear magnetic orders are tried wherever a moment survives, and the relaxation keeps the starting symmetry unless such an order lowers it. All this is at 0 K, for perfectly ordered crystals, without zero-point energy, spin–orbit coupling or a Hubbard U. VASP gives the energies, forces and stresses, and our own optimiser moves the atoms and the cell, with the stress corrected for the finite cutoff."}, "values": {"volume_Å3_per_atom": 13.39, "density_g_per_cm3": 3.38, "formation_energy_eV_per_atom": -2.539, "band_gap_eV": 5.55, "least_direct_gap_eV": 5.55, "magnetic_order": "none"}, "structure": {"cell": {"a": 6.221, "b": 8.523, "c": 9.093}, "sites": [["Cs", "4a", 0.0213, 0.2394, 0.1286], ["B", "4a", 0.0294, 0.9241, 0.8079], ["B", "4a", 0.083, 0.1471, 0.6489], ["B", "4a", 0.2267, 0.6283, 0.0316], ["O", "4a", 0.033, 0.7703, 0.7668], ["O", "4a", 0.0725, 0.5618, 0.9457], ["O", "4a", 0.129, 0.4789, 0.5952], ["O", "4a", 0.1748, 0.0293, 0.7498], ["O", "4a", 0.2609, 0.215, 0.5619]], "relaxed_in": "optB86b-vdW", "starting_structure": "a measured one from the Crystallography Open Database", "before_relaxation": {"space_group": "P2_12_12_1", "cell": {"a": 6.213, "b": 8.521, "c": 9.17}, "sites": [["Cs", "4a", 0.0196, 0.2412, 0.1293], ["B", "4a", 0.0288, 0.9247, 0.8051], ["B", "4a", 0.0755, 0.149, 0.6477], ["B", "4a", 0.2342, 0.629, 0.0306], ["O", "4a", 0.0376, 0.772, 0.7672], ["O", "4a", 0.0857, 0.5656, 0.9435], ["O", "4a", 0.127, 0.4786, 0.5974], ["O", "4a", 0.1679, 0.0306, 0.7449], ["O", "4a", 0.248, 0.2147, 0.5589]]}}, "measured": ["Measured at an unlisted temperature: a = 6.213 Å, b = 8.521 Å and c = 9.170 Å (Krogh-Moe, Acta Crystallographica B, 1974; COD 2105428). The relaxed volume is 0.7% smaller. In the measured cell, the relaxed fractional coordinates put every atom within 0.09 Å of its measured place."], "notes_on_the_results": {"notes": ["Relaxed CsB₃O₅: space group P2_12_12_1, 36 atoms in the primitive cell, 13.39 Å³ per atom, 3.38 g/cm³", "Neighbours: Cs has 9 O at 3.04 to 3.67 Å [2 more O at 3.85 to 3.97 Å]. B1 and B3 have 3 O at 1.36 to 1.41 Å. B2 has 4 O (1 at 1.47, 2 at 1.48 and 1 at 1.49 Å). O1 has 2 B at 1.36 and 1.49 Å (122° apart) and 3 Cs (1 at 3.04, 1 at 3.62 and 1 at 3.67 Å). O2 and O5 have 2 B at 1.36 to 1.48 Å (122 to 126° apart) and 1 Cs at 3.23 to 3.27 Å. O3 and O4 have 2 B at 1.38 to 1.47 Å (115 to 119° apart) and 2 Cs at 3.12 to 3.25 Å. The shortest Cs–B distance is 3.52 Å and Cs–Cs 3.90 Å.", "Formation energy: −2.539 eV per atom, from bcc Cs (space group Im-3m), α-rhombohedral B (space group R-3m) and O₂ molecules.", "Magnetism: no moments survive from a start with parallel spins.", "Band gap (optB86b-vdW): 5.55 eV, direct, at Γ."]}, "run_times": {"this_calculation": ["The learned potential PET-MAD, first guess at the structure, which DFT may not use (36 atoms): 16 s on 4 vCPUs (Intel Xeon).", "VASP, optB86b-vdW single point, 2 runs (36 atoms): 1.7 min (12 k-points, spin-polarised, light settings) and 2.6 min (54 k-points) on 32 vCPUs.", "The learned potential PET-OMat, finite-difference Hessian to precondition DFT's relaxation (36 atoms): 15 s on 4 vCPUs (Intel Xeon).", "VASP, optB86b-vdW relaxation (36 atoms, 12 k-points, 4 steps): 3.9 min on 32 vCPUs (AMD EPYC).", "VASP, optB86b-vdW single point with band energies (36 atoms, 24 k-points, bands at 61 k-points): 4.9 min on 32 vCPUs (AMD EPYC).", "Together these used 7.1 vCPU-hours."]}}